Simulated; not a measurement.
{"formula": "Na2LiRhH6", "space_group": "P-3m1", "property": "band gap", "method": {"name": "HSE06, without phonons or spin–orbit coupling, but for the values that name the coupling", "program": "dft", "known_error": "In our tests on 13 compounds of Ru, Rh or Os without moments, to which it gave under 2.3 eV, HSE06's gap was always wider than the measured one, by 0.35 eV on average."}, "notes": ["If this gap lies between the filled and the empty d levels of Rh, excitations within that shell can absorb light far below it."], "values": {"band_gap_eV": 3.95, "gap_type": "indirect", "valence_top_at": "A", "conduction_bottom_at": "L", "least_direct_gap_eV": 4.21, "least_direct_gap_at": "L", "band_gap_with_spin_orbit_eV": 3.9}, "structure": {"cell": {"a": 5.183, "c": 4.957}, "sites": [["Na", "2d", "1/3", "2/3", 0.354], ["Li", "1a", 0, 0, 0], ["Rh", "1b", 0, 0, 0.5], ["H", "6i", 0.1488, 0.8512, 0.6987]], "relaxed_in": "r²SCAN", "starting_structure": "a calculated one, made by putting other elements into a structure from the Materials Project or the Crystallography Open Database and relaxing it with the learned potential PET-OMat"}, "ground_state": {"method": "r²SCAN", "program": "dft", "energy_above_hull_meV_per_atom": 0, "band_gap_eV": 3.32, "magnetic_order": "none"}, "notes_on_the_results": {"notes": ["The gap with spin–orbit coupling is HSE06's, less the 0.05 eV that the coupling takes from the gap in r²SCAN on this structure."]}, "run_times": {"this_property": ["HSE06 single point with band energies (10 atoms, 4×4×4 k-mesh, bands at 3 k-points): 10 s on 16 vCPUs (AMD EPYC).", "r²SCAN+SOC single point with band energies (10 atoms, 5×5×5 k-mesh, with a search for the band edges over many further k-points): 6 s on 16 vCPUs (AMD EPYC).", "Together these used 4.3 vCPU-minutes.", "Of these, the runs added for a study of the band edges with spin–orbit coupling (methods run: r²SCAN+SOC) used 96 vCPU-seconds.", "A calculation may also rest on runs that weren't added for it."]}}